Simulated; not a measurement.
{"formula": "Mg3Ir3Si8", "space_group": "F-43m", "property": "Bader charges", "method": {"name": "r²SCAN, with Bader's analysis of the density", "program": "our DFT code", "known_error": "In our tests on over 100 crystals, our DFT code's and VASP's mean charges of an element differed by 0.01 e in the median, and by about 0.3 e at most, in perchlorates, where our DFT code's match a calculation with all the electrons."}, "notes": ["Sites are numbered by element in the order of the structure's list, and are given only where an element's atoms differ by 0.05 e or more.", "A Bader charge is not an oxidation state: in a salt it's usually smaller, and in an alloy it also counts how the atoms share the space.", "Our own script averages the atoms' charges, and gives any maximum of the density on a bond between two like atoms of a non-metal or metalloid to those atoms.", "Electrons between the atoms, as in an electride, count as an atom's unless the density has a maximum there.", "The values leave out spin–orbit coupling."], "values": {"mean_charges_e": {"Mg": 1.56, "Ir": -2.33, "Si": 0.32}, "charges_of_unlike_sites_e": {"Mg1": 1.68, "Mg2": 1.61, "Mg3": 1.52, "Si1": 0.61, "Si2": 0.23}, "mean_basin_volumes_Å3": {"Mg": 7.1, "Ir": 25.9, "Si": 15.6}, "electrons_outside_the_atoms_per_formula_unit": 0.27}, "structure": {"cell": {"a": 12.202}, "sites": [["Mg", "4a", 0, 0, 0], ["Mg", "4c", 0.25, 0.25, 0.25], ["Mg", "16e", 0.6495, 0.6495, 0.6495], ["Ir", "24f", 0.2552, 0, 0], ["Si", "16e", 0.4265, 0.4265, 0.4265], ["Si", "48h", 0.18, 0.18, 0.0302]], "relaxed_in": "r²SCAN", "starting_structure": "a calculated one from the Materials Project"}, "ground_state": {"method": "r²SCAN", "program": "our DFT code", "energy_above_hull_meV_per_atom": 3, "magnetic_order": "none"}, "notes_on_the_results": {"notes": ["The density has maxima away from the nuclei, whose 0.27 electrons per formula unit belong to no atom.", "The remaining notes are on the crystal's structure and ground state.", "The ground state's Fermi level lies about 0.4 eV below a gap of about 0.5 eV, with 2 holes between them for every 28 atoms."]}, "run_times": {"this_property": ["Our DFT code, r²SCAN single point with Bader charges (28 atoms, 6×6×6 k-mesh): 23 s on 16 vCPUs (AMD EPYC)."]}}